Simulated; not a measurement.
{"formula": "C14H12F3NO4", "space_group": "P-1", "property": "spin–orbit splittings at the band edges", "method": {"name": "r²SCAN with spin–orbit coupling", "program": "dft", "known_error": "In our tests on 11 semiconductors with no atom heavier than tellurium, r²SCAN's split-off energies were typically 5% under the measured ones (in Carrier and Wei, arXiv:cond-mat/0403409), while its gaps are usually too narrow, and its spin splittings have had only one test against measurement (Sakano et al., arXiv:1205.3005)."}, "notes": ["The bands, and so the gap, were made self-consistent with spin–orbit coupling, with no atom moved.", "The crystal has an inversion, which with time reversal keeps every level twofold, so no band's spins are split.", "Coordinates of k are in the reciprocal axes of the conventional cell.", "The remaining notes are on the crystal's structure and ground state.", "In a crystal of molecules, the gap in r²SCAN+rVV10 was typically 35 to 45% narrower than by G₀W₀ in our tests."], "structure": {"cell": {"a": 7.677, "b": 8.838, "c": 9.947, "alpha": 91.05, "beta": 97.69, "gamma": 100.45}, "sites": [["C", "2i", 0.0374, 0.2876, 0.4848], ["C", "2i", 0.0964, 0.8326, 0.6966], ["C", "2i", 0.1278, 0.8765, 0.8451], ["C", "2i", 0.1506, 0.364, 0.7261], ["C", "2i", 0.1536, 0.3884, 0.5873], ["C", "2i", 0.1711, 0.9057, 0.592], ["C", "2i", 0.276, 0.5109, 0.5478], ["C", "2i", 0.2694, 0.4582, 0.822], ["C", "2i", 0.3102, 0.0367, 0.573], ["C", "2i", 0.3395, 0.7433, 0.1845], ["C", "2i", 0.3636, 0.2129, 0.1553], ["C", "2i", 0.3961, 0.6064, 0.6431], ["C", "2i", 0.3942, 0.5789, 0.7813], ["C", "2i", 0.4536, 0.7743, 0.3205], ["H", "2i", 0.0567, 0.2693, 0.758], ["H", "2i", 0.237, 0.6405, 0.1887], ["H", "2i", 0.2771, 0.5282, 0.4403], ["H", "2i", 0.2713, 0.4399, 0.9295], ["H", "2i", 0.2872, 0.1628, 0.0599], ["H", "2i", 0.2723, 0.8396, 0.158], ["H", "2i", 0.2761, 0.2546, 0.2195], ["H", "2i", 0.378, 0.8046, 0.3989], ["H", "2i", 0.4301, 0.1275, 0.2081], ["H", "2i", 0.418, 0.7231, 0.1046], ["H", "2i", 0.4913, 0.6997, 0.6104], ["H", "2i", 0.5164, 0.6773, 0.3528], ["O", "2i", 0.0836, 0.8279, 0.4752], ["O", "2i", 0.3342, 0.0834, 0.4614], ["O", "2i", 0.4039, 0.0954, 0.6904], ["O", "2i", 0.4922, 0.3384, 0.1183], ["N", "2i", 0.0343, 0.2884, 0.3526], ["F", "2i", 0.0511, 0.7626, 0.9168], ["F", "2i", 0.055, 0.0015, 0.8687], ["F", "2i", 0.301, 0.912, 0.8964]], "relaxed_in": "r²SCAN+rVV10", "starting_structure": "a measured one from the Crystallography Open Database"}, "values": {"r²SCAN_gap_without_the_coupling_eV": 2.53, "r²SCAN_gap_with_the_coupling_eV": 2.53, "valence_top_at": "zone-boundary point k = (0.5, 0, −0.5)", "conduction_bottom_at": "zone-boundary point k = (0, 0, 0.5)", "valence_spin_splitting_meV": 0, "valence_spin_splitting_coefficient_α_eV_Å": 0, "conduction_spin_splitting_meV": 0, "conduction_spin_splitting_coefficient_α_eV_Å": 0}, "ground_state": {"method": "r²SCAN+rVV10", "program": "dft", "energy_above_hull_meV_per_atom": 291, "magnetic_order": "none"}, "notes_on_the_results": {"notes": ["Without the coupling, neither edge is a threefold level that lies clear of the other bands, so no split-off energy is given.", "The remaining notes are on the crystal's structure and ground state.", "Its volume ends 6% smaller than in the measured structure from which it began. The calculation leaves out thermal and zero-point expansion."]}, "run_times": {"this_property": ["r²SCAN single point, 2 runs (68 atoms): 12 s (18 k-points) and 29 s (72 k-points) on 16 vCPUs (Intel Xeon).", "r²SCAN single point with band energies, 2 runs (68 atoms, 18 k-points): 26 s (bands at 96 k-points) and 27 s (bands at 45 k-points) on 16 vCPUs.", "r²SCAN+SOC single point with band energies (68 atoms, 18 k-points, with a search for the band edges over many further k-points): 49 s on 16 vCPUs (Intel Xeon).", "Together these used 38 vCPU-minutes."]}}